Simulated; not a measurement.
{"step": "HfCpNCl2* → HfCpNCl* + Cl*", "abbreviations": {"Cp": "cyclopentadienyl, C5H5"}, "face": "HfN(100)", "about": "Part of a network of reactions for the thermal atomic layer deposition of HfN on itself. The slab was cut from the crystal at rev-vdW-DF2's lattice (a = 4.529 Å), and is 6.9 Å thick, with its lowest 50% of atoms held and Hf and N outermost. In rev-vdW-DF2 it had the lowest surface energy of 6 endings with the film's own formula, of 6 low-index faces that aren't polar, each in its smallest cell. In rev-vdW-DF2's tests of this slab with Cl, CO and an adatom, a finer k-mesh than the energies' moved an energy of adsorption by up to 0.02 eV (1.1%), a wider cell (where the site was the same) by 0.01 eV (0.6%), and more held layers by 0.07 eV (3.0%), where the percentages are of those energies' mean size. Its low work function can bring the program's warning of density in the vacuum, but 7.5 Å more vacuum moved the energies of NH₃, NH₂ and Br by at most 0.001 eV (0.1% of their binding). Vibrations are taken on a rigid slab, so by the reduced mass the stretch of a bond to one of its N, other than H's, can be a quarter or more too low.", "method": "Plane-wave PAW DFT in our DFT code. rev-vdW-DF2 made the structures and vibrations, from starts that learned potentials proposed, and r²SCAN+rVV10, optB88-vdW and RPBE are single points on those structures. optB88-vdW is close kin to rev-vdW-DF2, so their agreement shows little, and RPBE has no dispersion, so it binds large fragments too weakly. A star marks what is adsorbed. Each fragment is alone in its cell on a clean face, where a film that grows is crowded and rough. Energies are electronic, with no zero-point energy unless they say so. The slab is Hf40N40, with its lowest 40 atoms held, in a cell of 1.03 nm² by 27.5 Å, with a dipole correction. Its k-mesh is 2×2 shifted for structures and 3×3 for energies, which are extrapolated from a Gaussian smearing of 0.2 eV. Each energy had a search for lower electronic states. rev-vdW-DF2's also tested for a magnet, and the other methods have spin only where it found one. Wavenumbers are with the slab held still, so by the reduced mass the stretch of a bond to one of its atoms is too low, by up to about half where that atom is much the lighter. Reactants and products are each at their lowest found, and apart, from runs that aren't among those timed here. Atoms count as bonded within 1.22 times the sum of their covalent radii plus 0.1 Å, and hollows of different stacking aren't told apart.", "search": "The learned potential PET-MAD began 18 scans and 40 guesses with the bonds half made, and refined the lowest, which it also tried at 24 other places. Another learned potential climbed from 32 copies of the lowest tops. DFT tried 1 of the lowest paths, and a lower one may exist. Moves between sites and conformers are taken to be faster than the step. One calculator jumped between all these structures, which is the likely cause of any warning on its trajectory's energy.", "known_errors": ["Against 15 barriers of small molecules on Ru, Rh, Ir and NiAl, derived from measurements (three are those of functionals that match molecular beams, one of them RPBE), the mean absolute error was 0.41 eV (46% of the mean size) in rev-vdW-DF2, 0.50 (55%) in r²SCAN+rVV10, 0.35 (39%) in optB88-vdW and 0.16 (18%) in RPBE. On average rev-vdW-DF2 put the 7 from the gas 0.56 eV (77%) too low, the 5 splittings on the surface 0.29 eV (31%) too low and the 3 recombinations 0.28 eV (22%) too high. In rev-vdW-DF2, 29 differences between them of over 0.2 eV (0.87 on average) were 58% off, and 86% had the right sign. So rev-vdW-DF2 missed our pass mark (0.2 eV and 25%, with differences under 50% off and 85% right in sign). RPBE met it. Trends between faces are barely tested. No measured case had a halogen, a precursor or a large ligand, or was on Mo or a silicide.", "In all 26 whole reactions that were checked against tabulated enthalpies (of metal halides, carbonyls and RuO₄), all four methods put the way from the gaseous precursor to the film too far uphill, by a mean 1.6 to 1.9 eV a molecule (47% to 57% of the mean size). Their spread doesn't show this error, and how it's shared among the steps is unknown.", "A random 162 steps were searched again on PET-MAD alone, about three times as hard and from another seed. In rev-vdW-DF2 its top was over 0.1 eV lower (about 14% of a typical barrier) in 24, and that much higher in 11. Only 10 of the lower ones were converged saddles that lead to the products, and those were at most 0.5 eV lower.", "As a test of the program alone, VASP made r²SCAN+rVV10 single points on the same structures for 1099 steps of smaller fragments without spin. Its barriers differed from our DFT code's by a mean 0.004 eV (0.6% of their mean size), and by at most 0.03."], "outcome": "The top is a saddle that was converged on DFT's forces, with a negative curvature along its mode. DFT relaxations from its two sides gave the structures before and after it. Those could stop at 0.05 eV/Å, so either may be a shelf and no true minimum.", "top_above_the_reactants_eV": {"rev-vdW-DF2": 0.08, "r²SCAN+rVV10": 0.09, "optB88-vdW": 0.08, "RPBE": 0.08, "range": "0.01 eV, of values near zero (0.01 eV without RPBE)"}, "reaction_energy_eV": {"rev-vdW-DF2": -0.23, "r²SCAN+rVV10": -0.26, "optB88-vdW": -0.23, "RPBE": -0.48, "range": "0.25 eV, 83% of their mean size (0.03 eV without RPBE)", "signs": "agree"}, "rates": {"about": "By transition-state theory, at kT/h over the highest in free energy of the top and the two sides, with no tunnelling, diffusion or count of equivalent paths. Where two fragments meet, a constant is per site, and is to be multiplied by both coverages. The adsorbate's atoms vibrate harmonically on a rigid slab, with imaginary modes and those under 50 cm⁻¹ raised to that, which understates the entropy of what is loosely bound.", "°C": [200, 300, 400], "forward": {"rev-vdW-DF2_zero_point_change_to_the_top_eV": -0.01, "rev-vdW-DF2_prefactor_over_the_top_at_300_°C_per_s": "2.0e+12", "log10_rate_constant_per_s": {"rev-vdW-DF2": [11.5, 11.7, 11.8], "r²SCAN+rVV10": [11.4, 11.6, 11.7], "optB88-vdW": [11.5, 11.7, 11.8], "RPBE": [11.6, 11.7, 11.8], "range": [0.2, 0.1, 0.1], "range_without_RPBE": [0.1, 0.1, 0.1]}}, "backward": {"rev-vdW-DF2_zero_point_change_to_the_top_eV": 0.02, "rev-vdW-DF2_prefactor_over_the_top_at_300_°C_per_s": "5.6e+11", "log10_rate_constant_per_s": {"rev-vdW-DF2": [8.3, 8.9, 9.3], "r²SCAN+rVV10": [7.9, 8.5, 9.0], "optB88-vdW": [8.3, 8.9, 9.3], "RPBE": [5.7, 6.7, 7.5], "range": [2.6, 2.2, 1.8], "range_without_RPBE": [0.4, 0.4, 0.3]}}}, "in_rev-vdW-DF2": {"apart": {"HfCpNCl2*": "Hf to 4 Hf and 1 N; C to 1 Hf; Cl to 1 Hf (×2); N to 1 Hf", "HfCpNCl*": "Hf to 4 Hf and 1 N; Cl to 1 Hf; N to 1 Hf", "Cl*": "Cl to 1 Hf"}, "along_the_path": {"before": {"eV_against_the_top_on_the_structures_mesh": -0.06, "parting_Hf1–Cl13_Å": 2.94, "bonded": "Hf to 4 Hf and 1 N; C to 1 Hf; Cl to 1 Hf (×2); N to 1 Hf"}, "top": {"eV_against_the_top_on_the_structures_mesh": 0.0, "parting_Hf1–Cl13_Å": 3.51, "bonded": "Hf to 4 Hf and 1 N; C to 1 Hf; Cl to 1 Hf; Cl to 2 Hf; N to 1 Hf"}, "after": {"eV_against_the_top_on_the_structures_mesh": -0.31, "parting_Hf1–Cl13_Å": 5.22, "bonded": "Hf to 4 Hf and 1 N; Cl to 1 Hf (×2); N to 1 Hf"}}, "at_the_top": {"bonds_to_the_slab_Å": {"Hf1–N(s)": [2.23], "Hf1–Hf(s)": [3.02, 3.31, 3.35, 3.5], "C10–Hf(s)": [2.83], "Cl12–Hf(s)": [2.61], "Cl13–Hf(s)": [2.61, 3.14], "N14–Hf(s)": [1.96]}, "own_bonds_Å": {"Hf1–C2": 2.52, "Hf1–C4": 2.55, "C2–C4": 1.41, "Hf1–C6": 2.6, "C4–C6": 1.43, "Hf1–C8": 2.61, "C6–C8": 1.4, "Hf1–C10": 2.51, "C2–C10": 1.43, "C8–C10": 1.44, "Hf1–Cl12": 2.53, "Hf1–N14": 1.9}, "bader_charge_e": -1.43, "bader_charges_e": {"Hf1": 1.99, "C2": -0.11, "C4": -0.15, "C6": -0.14, "C8": -0.13, "C10": -0.31, "Cl12": -0.7, "Cl13": -0.73, "N14": -1.39}, "work_function_eV": {"clean": 2.87, "with_it": 3.69}, "d_band_centre_of_the_bonded_atoms_when_clean_eV": 1.45, "largest_move_of_a_slab_atom_Å": 0.34, "wavenumbers_cm-1": "23i 67 75 88 95 100 124 133 138 184 223 229 247 262 263 266 596 602 626 745 753 775 809 828 837 879 888 978 999 1044 1053 1110 1231 1331 1355 1406 1428 2967 3129 3141 3156 3158", "structure_Å": "Hf1 0.00 0.00 2.34; C2 -2.12 0.36 3.64; H3 -2.85 -0.44 3.55; C4 -1.09 0.43 4.60; H5 -0.90 -0.30 5.38; C6 -0.33 1.61 4.35; H7 0.55 1.94 4.90; C8 -0.89 2.28 3.25; H9 -0.53 3.21 2.81; C10 -1.98 1.48 2.76; H11 -2.79 1.85 2.11; Cl12 2.38 -0.84 2.58; Cl13 2.28 2.67 2.34; N14 -0.76 -1.72 2.13; Hf(s) 1.23 2.29 -0.02; Hf(s) 2.22 -0.84 -0.03; Hf(s) -1.92 1.24 -0.06; Hf(s) -0.91 -1.92 0.19; N(s) 0.17 0.22 0.13; Hf(s) 4.18 3.22 -0.09"}}, "run_times": ["a search for a fragment's poses with the learned potential PET-MAD (94 atoms): 858 s on 16 vCPUs (Intel Xeon).", "a search for a step's saddles with the learned potential PET-MAD (94 atoms): 704 s on 16 vCPUs (AMD EPYC).", "rev-vdW-DF2 search for a saddle and its ends in our DFT code, with the learned potential PET-MAD choosing the steps (94 atoms): 846 s on 16 vCPUs (AMD EPYC).", "rev-vdW-DF2 relaxation of a slab in our DFT code (80 atoms): 41 s on 16 vCPUs (AMD EPYC).", "rev-vdW-DF2 single point on a slab in our DFT code, with a search for lower electronic states, 3 runs (80 to 94 atoms): 36 to 578 s each on 16 vCPUs (AMD EPYC).", "r²SCAN+rVV10 single point on a slab in our DFT code, with a search for lower electronic states, 2 runs (80 to 94 atoms): 328 to 520 s each on 16 vCPUs (Intel Xeon).", "optB88-vdW single point on a slab in our DFT code, with a search for lower electronic states, 2 runs (80 to 94 atoms): 99 to 105 s each on 16 vCPUs (Intel Xeon).", "RPBE single point on a slab in our DFT code, with a search for lower electronic states, 2 runs (80 to 94 atoms): 64 to 116 s each on 16 vCPUs (AMD EPYC, Intel Xeon).", "searches for saddles and their ends with a learned potential, and not DFT (94 atoms): 36 s on one shared H100.", "rev-vdW-DF2 force constants of an adsorbate by finite differences in our DFT code, 3 runs (94 atoms): 533 to 1,319 s each on 16 vCPUs (AMD EPYC, Intel Xeon)."]}